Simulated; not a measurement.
{"formula": "Sr4Bi2O9", "space_group": "P2_1/c", "property": "point defect", "of": {"defect": "interstitial Bi"}, "method": {"name": "HSE06 supercell at one k-point, with the atoms held where r²SCAN left them after a search in PBEsol, and corrected for its size", "program": "VASP 6.6.1, with our DFT code for the band gap and the permittivities, and pydefect 0.10.1 for the correction"}, "notes": ["Charges from +3 to +1 were calculated, in a supercell of 120 atoms whose images lie 10.4 Å apart. There, at one mean-value k-point, away from Γ, VASP relaxed twelve defect structures with PBEsol, and then, with r²SCAN, the best at each charge that the defect held. A relaxation stops, often at its first step in the second functional, once it is predicted to gain under 4 meV more in the first or 8 meV in the second, and that gain is counted. One that runs out of steps may have up to 50 meV left. The size correction (after Kumagai and Oba) uses a static permittivity of 16 to 25 by axis.", "The search stops at a charge of +3, though the defect has more electrons to lose. So a level may be missing where the Fermi level is low.", "Only its likeliest places were calculated, so a lower one may have been missed. Only the nearest neighbours are listed, so longer bonds may be left out.", "The remaining notes are on the crystal's structure and ground state.", "The gap in r²SCAN is typically 20 to 30% too narrow, by our tests."], "caution": "Some of these results are doubtful; see the notes after them.", "structure": {"cell": {"a": 8.45, "b": 6.124, "c": 19.716, "beta": 114.96}, "sites": [["Sr", "4e", 0.0718, 0.0525, 0.8293], ["Sr", "4e", 0.1592, 0.001, 0.6673], ["Sr", "4e", 0.2499, 0.5528, 0.0097], ["Sr", "4e", 0.4177, 0.0477, 0.1667], ["Bi", "2a", 0, 0, 0], ["Bi", "2b", 0.5, 0, 0], ["Bi", "4e", 0.3303, 0.5069, 0.8376], ["O", "4e", 0.0912, 0.2107, 0.5548], ["O", "4e", 0.143, 0.6637, 0.5986], ["O", "4e", 0.1518, 0.0513, 0.3792], ["O", "4e", 0.194, 0.1896, 0.2462], ["O", "4e", 0.2166, 0.7133, 0.2788], ["O", "4e", 0.2256, 0.5388, 0.4666], ["O", "4e", 0.4623, 0.0336, 0.6907], ["O", "4e", 0.4697, 0.2046, 0.9065], ["O", "4e", 0.4967, 0.7176, 0.9353]], "relaxed_in": "r²SCAN", "starting_structure": "a guess, made by putting other elements into another crystal's structure, and relaxing or resizing it with learned potentials"}, "values": {"host_band_gap_eV": 2.36, "stable_charges": null, "transition_levels": [{"charges": "+3/+1", "above_valence_band_eV": null, "below_conduction_band_eV": null}, {"charges": "+1/0", "above_valence_band_eV": null, "below_conduction_band_eV": null}]}, "ground_state": {"method": "r²SCAN", "program": "our DFT code", "energy_above_hull_meV_per_atom": 0, "magnetic_order": "none"}, "notes_on_the_results": {"notes": ["VASP then ran HSE06 on two of the defect's structures and on the perfect cell, with the atoms held. Those are the states that were stable in r²SCAN or might become so, and the hybrid hasn't tested any other charge. The valence-band top is the perfect cell's highest level, moved by r²SCAN's step from its k-point to the true top, and the gap of 2.4 eV is HSE06's by our DFT code. These values leave out spin–orbit coupling, which widens the ground state's gap by 0.03 eV.", "The study in r²SCAN has these doubts. No charge more negative than +1 was calculated. The defect may rearrange again to take more carriers, so which of those are stable isn't known. The hybrid ran only on its structures, so a level beside a charge of 0 isn't settled here either.", "As the Fermi level rises through the gap, the defect's charge seems to go from +3 to +1, then 0. (+3/+1) isn't settled: at a charge of +2, the search for a trapped electron found only one that has at most a quarter of its orbital on any one atom, and whose depth this method can't give. Such a carrier can still be a small polaron that one atom shares with its neighbours. By r²SCAN or r²SCAN+rVV10, with the self-interaction taken out, most that we examined had over two thirds of their orbital on seven atoms. Whatever that state's energy, the charges +3 and +1 cross 1.49 eV above the valence-band top and 0.87 eV below the conduction-band bottom. The charge of +1 may not be stable at all, since the state at a charge of +2 may lie lower. (+1/0) isn't settled: at a charge of 0, its electron might trap itself in so polar a crystal, and no distortion that would trap it was calculated. It isn't known whether the defect can turn negative.", "Counting from the valence-band top, the study from r²SCAN's energies, in the same gap, has (+3/+1) unsettled at 1.61 eV; (+1/0) not settled. Not all of that study's levels are settled.", "At a charge of +3, it has 5 O at 2.16 to 2.52 Å, and one Sr atom has moved 1.1 Å away from it. At a charge of +1, it has 5 O at 2.13 to 2.45 Å, and one Sr atom has moved 1.2 Å away from it."], "on_the_method": {"known_error": "This sort of defect wasn't checked systematically, but donors' levels deeper than 0.1 eV were 0.3 eV from measured ones on average, and anion vacancies' 0.5 eV."}}, "run_times": {"this_property": ["Our DFT code, r²SCAN single point (60 atoms, 12 k-points): 12 s on 16 vCPUs (Intel Xeon).", "Our DFT code, HSE06 single point with band energies (60 atoms, 8 k-points, bands at 3 k-points): 4.8 min on 32 vCPUs (Intel Xeon).", "Our DFT code, r²SCAN single point with band energies (60 atoms, 30 k-points, bands at 4 k-points): 33 s on 16 vCPUs (Intel Xeon).", "Our DFT code, r²SCAN DFPT Γ-point phonons, permittivity and Born charges with their ground state (60 atoms, 24 k-points, further k-points of its own for the field's response): 22 min on 16 vCPUs (Intel Xeon).", "pydefect, finite-size charge corrections, 24 runs: 2 to 10 s each on 4 vCPUs, summing to 73 s.", "Its runs, timed or not, include those on the perfect crystal, and the semilocal search for the defect's structures."]}}